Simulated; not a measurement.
{"formula": "CoRh4Ge2", "space_group": "R-3m", "property": "relaxed structure and formation energy", "method": {"name": "r²SCAN", "program": "dft", "known_error": "On magnetic metals in our tests, it missed measured formation enthalpies by 0.08 eV per atom and volumes by 2% on average. Its competing phases and elements may have used any of our builds. Put on one zero, their energies agreed within 0.13 meV per atom in nine of ten, but about one magnetic run in fifty ended in another state."}, "notes": ["A learned potential took the relaxation's first steps, and DFT finished it. No distortion of lower symmetry was looked for, except any that an order of spins or orbitals brings, so the crystal may be unstable against one.", "The hull is built from a list of measured and predicted phases of these elements, in the same method. Most of those were relaxed by a learned potential and then loosely by DFT, which in a few left the potential's cell as it was.", "In our tests the cohesive energies of 22 transition metals missed by 0.4 eV per atom on average, and a compound carries its elements' errors in proportion.", "The states at the Fermi level are averaged over about 0.1 eV.", "A label such as Rh1 counts that element's sites, in the structure's order.", "The formation energy is relative to ferromagnetic fcc Co (lower in r²SCAN than its usual form), fcc Rh and diamond Ge.", "Our list of phases has no other structure of this formula, so none was compared.", "r²SCAN puts the magnetic metals Cr, Fe and Co too low in energy beside many of their compounds, so one that has been made can seem unstable, most of all where that element is among its competing phases. In our tests, the formation energies of CoSb, Co₂P, Zr₂Co, HfCo₂, FeGe, FeSi and Cr₃Si lay about 0.1 to 0.2 eV per atom above measured ones, but those of Pt's alloys with Cr or Fe (CrPt₃, FePt, FePt₃ and Fe₃Pt) lay about as far below.", "r²SCAN can give a metal moments that are too large, or that the real one lacks, and can choose the wrong order."], "values": {"formation_energy_eV_per_atom": -0.362, "energy_above_hull_meV_per_atom": 39, "cohesive_energy_eV_per_atom": 5.26, "band_gap_eV": 0.0, "states_at_fermi_level_per_eV_per_atom": 0.35, "unenhanced_sommerfeld_coefficient_mJ_per_K2_per_mol_of_atoms": 0.81, "density_g_per_cm3": 10.28, "volume_Å3_per_atom": 14.2, "magnetic_order": "antiferromagnetic", "kind_of_order_is_decided_in_this_method": true, "net_moment_μB_per_formula_unit": 0.0, "dimensions_of_bonding": 3, "is_polar": false, "nearest_neighbours_Å": {"Rh–Ge": 2.48, "Co–Rh": 2.53}, "neighbours": {"Co": "8 Rh (6 at 2.53 and 2 at 2.54 Å) and 6 Ge at 2.95 Å", "Rh1": "4 Ge (1 at 2.48 and 3 at 2.51 Å), 1 Co at 2.54 Å and 6 Rh (3 at 2.91 and 3 at 2.92 Å)", "Rh2": "3 Co at 2.53 Å, 4 Ge (3 at 2.54 and 1 at 2.59 Å) and 6 Rh at 2.92 Å", "Ge": "8 Rh at 2.48 to 2.59 Å and 3 Co at 2.95 Å"}, "lowest_mixture_of_other_formulas": [{"formula": "Rh2Ge", "space_group": "Pnma", "share_of_atoms": 0.857, "formation_energy_eV_per_atom": -0.468, "structure_is_from": "the Materials Project"}, {"formula": "Co", "share_of_atoms": 0.143}], "energy_above_that_mixture_meV_per_atom": 39}, "structure": {"cell": {"a": 4.12, "c": 20.292}, "sites": [["Co", "3a", 0, 0, 0], ["Rh", "6c", 0, 0, 0.1253], ["Rh", "6c", 0, 0, 0.3751], ["Ge", "6c", 0, 0, 0.2473]], "relaxed_in": "r²SCAN", "before_relaxation": {"source": "a calculated one from the Alexandria database", "space_group": "R-3m", "cell": {"a": 4.156, "c": 20.506}, "sites": [["Co", "3a", 0, 0, 0], ["Rh", "6c", 0, 0, 0.1247], ["Rh", "6c", 0, 0, 0.3743], ["Ge", "6c", 0, 0, 0.2464]]}}, "run_times": {"relaxation_and_ground_state": ["The learned potential PET-OMat, first guess at the structure, which DFT may not use (7 atoms): 11 s on 4 vCPUs (Intel Xeon).", "r²SCAN single point, 5 runs (7 atoms): from 11 s (500 k-points, light settings) to 38 s (864 k-points, spin-polarised) on 4 vCPUs (Intel Xeon), summing to 1.9 min.", "r²SCAN single point, 6 runs (spin-polarised): from 6 s (14 atoms, 256 k-points, light settings) to 77 s (28 atoms, 128 k-points, light settings) on 16 vCPUs, summing to 2.6 min.", "r²SCAN relaxation, 2 runs (spin-polarised): 8 s (7 atoms, 392 k-points, 6 steps) and 17 s (14 atoms, 256 k-points, 5 steps) on 16 vCPUs.", "r²SCAN single point with band energies (14 atoms, 432 k-points, bands at 111 k-points, spin-polarised): 48 s on 16 vCPUs (Intel Xeon).", "Together these used 70 vCPU-minutes."]}}